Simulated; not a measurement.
{"formula": "Zn2SnGeP4", "space_group": "I-4", "property": "Seebeck coefficient against doping and temperature", "of": {"carriers": "electrons"}, "method": {"name": "Boltzmann equation at a constant relaxation time, on HSE06's bands with spin–orbit coupling, as our own script fitted them to its levels and r²SCAN's", "program": "The DFT code and BoltzTraP2 26.3.1"}, "notes": ["BoltzTraP2 interpolated the bands from 501 k-points that symmetry leaves distinct, and misses further points near the edges by about 2 meV.", "Each mass is that of one parabolic band with as many electrons and the same conductivity or Seebeck coefficient.", "The values without an axis are for grains of all orientations side by side.", "While one sign of carrier conducts, the coefficient depends on how the relaxation time changes with energy, and not on its length. The second set of values has scattering in proportion to the density of states, which in doped crystals missed measurements by more, nearly always falling short, and sometimes had the wrong sign.", "Doping only moves the Fermi level in the static crystal's bands, which is crude at 10²¹ per cm³. Phonon drag and polarons are left out, and whether the crystal can be so doped or so heated isn't calculated.", "The remaining notes are on the crystal's structure and ground state.", "The gap in r²SCAN is typically 20 to 30% too narrow, by our tests."], "caution": "Some of these results are doubtful; see the notes after them.", "structure": {"cell": {"a": 5.548, "c": 11.036}, "sites": [["Zn", "2a", 0, 0, 0], ["Zn", "2c", 0, 0.5, 0.25], ["Sn", "2b", 0, 0, 0.5], ["Ge", "2d", 0, 0.5, 0.75], ["P", "8g", 0.2349, 0.2417, 0.8694]], "relaxed_in": "r²SCAN", "starting_structure": "a calculated one from the Open Quantum Materials Database"}, "values": {"net_doping_per_cm3": [1e+18, 1e+19, 1e+20, 1e+21], "seebeck_coefficient_microvolt_per_K": {"300 K": [-427, -247, -131, -62], "600 K": [-601, -407, -236, -111], "900 K": [-693, -496, -308, -148]}, "seebeck_coefficient_with_scattering_by_density_of_states_microvolt_per_K": {"300 K": [-323, -139, -25, -28], "600 K": [-454, -260, -100, -47], "900 K": [-545, -349, -170, -68]}, "seebeck_coefficient_by_axis_microvolt_per_K": {"a": {"300 K": [-426, -244, -128, -65], "600 K": [-601, -407, -238, -116], "900 K": [-697, -500, -312, -154]}, "c": {"300 K": [-431, -253, -138, -54], "600 K": [-602, -408, -234, -101], "900 K": [-685, -488, -298, -136]}}, "conductivity_over_relaxation_time_1e18_per_ohm_m_s": {"300 K": [0.097, 0.93, 7.7, 61], "600 K": [0.075, 0.74, 6.9, 59], "900 K": [0.065, 0.65, 6.3, 56]}, "conductivity_over_relaxation_time_by_axis_1e18_per_ohm_m_s": {"a": {"300 K": [0.1, 0.96, 7.7, 63], "600 K": [0.076, 0.75, 7.0, 62], "900 K": [0.067, 0.66, 6.5, 59]}, "c": {"300 K": [0.091, 0.87, 7.7, 57], "600 K": [0.073, 0.72, 6.8, 55], "900 K": [0.062, 0.62, 6.0, 51]}}, "undoped_seebeck_coefficient_microvolt_per_K": {"900 K": -74}, "undoped_seebeck_coefficient_with_scattering_by_density_of_states_microvolt_per_K": {"900 K": -220}, "undoped_seebeck_coefficient_by_axis_microvolt_per_K": {"a": {"900 K": -93}, "c": {"900 K": -37}}, "undoped_conductivity_over_relaxation_time_1e18_per_ohm_m_s": {"900 K": 0.00011}, "undoped_conductivity_over_relaxation_time_by_axis_1e18_per_ohm_m_s": {"a": {"900 K": 0.00011}, "c": {"900 K": 0.0001}}, "undoped_carriers_of_each_sign_per_cm3": {"900 K": 880000000000000.0}, "fermi_level_above_the_conduction_band_bottom_eV": {"300 K": [-0.05, 0.01, 0.1, 0.28], "600 K": [-0.2, -0.07, 0.06, 0.26], "900 K": [-0.37, -0.2, -0.01, 0.23]}, "conductivity_mass_in_electron_masses": {"300 K": [0.29, 0.3, 0.37, 0.46], "600 K": [0.37, 0.38, 0.41, 0.47], "900 K": [0.43, 0.43, 0.45, 0.5]}, "seebeck_mass_in_electron_masses": {"300 K": [0.6, 0.66, 1.1, 2.1], "600 K": [1.2, 1.2, 1.4, 2.0], "900 K": [1.6, 1.6, 1.7, 2.0]}, "highest_power_factor_over_relaxation_time_1e10_W_per_m_K2_s": {"300 K": 23, "600 K": 73, "900 K": 120}, "doping_at_that_power_factor_per_cm3": {"300 K": 1e+21, "600 K": 1e+21, "900 K": 1e+21}, "seebeck_coefficient_at_that_power_factor_microvolt_per_K": {"300 K": -62, "600 K": -111, "900 K": -148}, "with_a_coefficient_of_at_least_100_microvolt_per_K": {"highest_power_factor_over_relaxation_time_1e10_W_per_m_K2_s": {"300 K": 17}, "doping_at_that_power_factor_per_cm3": {"300 K": 2e+20}, "seebeck_coefficient_at_that_power_factor_microvolt_per_K": {"300 K": -101}}, "gap_of_these_bands_eV": 1.86}, "ground_state": {"method": "r²SCAN", "program": "dft", "energy_above_hull_meV_per_atom": 7, "magnetic_order": "none"}, "notes_on_the_results": {"notes": ["The bands are r²SCAN's, corrected by a fit to HSE06's own levels at 51 k-points. Near the edges the fit misses a point that is left out of it by about 6 meV, on average.", "The bands have a gap of 1.86 eV, against a gap of 1.38 eV in r²SCAN with spin–orbit coupling.", "Within 0.3 eV of their bottom, the conduction bands have minima at the zone-boundary point k = (0.5, 0.5, 0) (2 valleys), at a point near k = (0.12, 0.01, 1) (4 valleys, in one spin–orbit branch, 0.08 eV higher), at a point near k = (0.13, 0.01, 1) (4 valleys, in one spin–orbit branch, 0.10 eV higher), at Γ (one valley, 0.14 eV higher) and further off at other points. Here k is in the reciprocal axes of the conventional cell. Valleys with a barrier of under 15 meV between them count as one. Where the coupling parts the spins, a valley that is named for a point may lie beside it.", "The undoped values hang on the gap, and the coefficient above all on the assumption that electrons and holes have the same relaxation time. At 900 K they hold only for a perfect crystal, since a real one's defects can outnumber so few carriers. At 900 K the coefficient can be tens of μV/K off, since the sums count no state over 18 kT from the Fermi level. At 300 and 600 K the gap is too wide for the sums to give them.", "The highest power factor is sought among the dopings of 10¹⁷ to 10²¹ per cm³ that give the coefficient the carriers' own sign, and leave the Fermi level within 0.5 eV of the gap. At 300, 600 and 900 K it is still rising at one of those limits. At 300 K its coefficient is under 100 μV/K in size, so the carriers' own conduction of heat would leave a poor thermoelectric."], "on_the_method": {"known_error": "In our only tests with gaps over 1 eV in r²SCAN, on three oxides and TiCoSb, whose gaps reach 2.2 eV, it fell short of all 14 measured coefficients, typically by a third."}}, "run_times": {"this_property": ["r²SCAN+SOC single point with band energies, 8 runs (8 atoms, 4×4×4 k-mesh): from 9 s (bands at 13 k-points) to 33 s (bands at 132 k-points) on 16 vCPUs (AMD EPYC), summing to 2.8 min.", "r²SCAN+SOC single point with band energies, 2 runs (8 atoms, 4×4×4 k-mesh): 15 s (bands at 4 k-points) and 17 s (bands at 8 k-points) on 4 vCPUs (AMD EPYC).", "Gaussian-process model of a hybrid's correction to the bands, 3 runs: 3 s each on 4 vCPUs (AMD EPYC), summing to 9 s.", "HSE06+SOC single point with band energies, 2 runs (8 atoms, 32 k-points, light settings): 2.5 min (bands at 24 k-points) and 3.0 min (bands at 19 k-points) on 16 vCPUs (AMD EPYC).", "BoltzTraP2, band interpolation and Boltzmann transport (8 atoms, 16 bands, 501 irreducible k-points): 22 s on 4 vCPUs (AMD EPYC).", "BoltzTraP2, band interpolation and search for valleys (8 atoms, 16 bands, 501 irreducible k-points): 20 s on 4 vCPUs (AMD EPYC).", "Together these used 2.3 vCPU-hours."]}}